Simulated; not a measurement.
{"formula": "C18H14N4O2S", "space_group": "P-1", "property": "Bader charges", "method": {"name": "r²SCAN+rVV10, with Bader's analysis of the density", "program": "our DFT code", "known_error": "In our tests on over 100 crystals, our DFT code's and VASP's mean charges of an element differed by 0.01 e in the median, and by about 0.3 e at most, in perchlorates, where our DFT code's match a calculation with all the electrons."}, "notes": ["Sites are numbered by element in the order of the structure's list, and are given only where an element's atoms differ by 0.05 e or more.", "A Bader charge is not an oxidation state: in a salt it's usually smaller, and in an alloy it also counts how the atoms share the space.", "Our own script averages the atoms' charges, and gives any maximum of the density on a bond between two like atoms of a non-metal or metalloid to those atoms."], "caution": "The crystal's structure or ground state is in some doubt; see the notes after the results.", "values": {"mean_charges_e": {"C": 0.18, "H": 0.07, "O": -0.51, "N": -0.88, "S": 0.27}, "charges_of_unlike_sites_e": {"C1": -0.14, "C2": 0.28, "C3": -0.03, "C4": -0.01, "C5": 0.0, "C6": -0.03, "C7": -0.14, "C8": -0.02, "C9": 0.39, "C10": 0.0, "C11": 0.32, "C12": -0.05, "C13": 0.0, "C14": -0.03, "C15": 0.55, "C16": 0.57, "C17": 0.0, "C18": 1.61, "H1": 0.04, "H2": 0.06, "H3": 0.09, "H4": 0.05, "H5": 0.03, "H6": 0.03, "H7": 0.1, "H8": 0.1, "H9": 0.06, "H10": 0.1, "H11": 0.1, "H12": 0.06, "H13": 0.09, "H14": 0.09, "N1": 0.32, "N2": -1.29, "N3": -1.29, "N4": -1.27}, "mean_basin_volumes_Å3": {"C": 9.9, "H": 6.2, "O": 16.3, "N": 12.4, "S": 23.7}}, "structure": {"cell": {"a": 7.634, "b": 7.972, "c": 13.291, "alpha": 90.74, "beta": 103.67, "gamma": 100.22}, "sites": [["C", "2i", 0.042, 0.1656, 0.3825], ["C", "2i", 0.1142, 0.2541, 0.4799], ["C", "2i", 0.1187, 0.6611, 0.9209], ["C", "2i", 0.1397, 0.7024, 0.8231], ["C", "2i", 0.1701, 0.1362, 0.3273], ["C", "2i", 0.1629, 0.7877, 1.0012], ["C", "2i", 0.2038, 0.8708, 0.8012], ["C", "2i", 0.2345, 0.9524, 0.9822], ["C", "2i", 0.2618, 0.9942, 0.8839], ["C", "2i", 0.2888, 0.1095, 0.0541], ["C", "2i", 0.3309, 0.2548, 0.9836], ["C", "2i", 0.3016, 0.6046, 0.272], ["C", "2i", 0.3019, 0.3116, 0.5194], ["C", "2i", 0.3566, 0.1889, 0.3672], ["C", "2i", 0.3693, 0.7791, 0.2846], ["C", "2i", 0.369, 0.5143, 0.2044], ["C", "2i", 0.424, 0.2774, 0.4638], ["C", "2i", 0.456, 0.2426, 0.8295], ["H", "2i", 0.0654, 0.5302, 0.934], ["H", "2i", 0.12, 0.0672, 0.2523], ["H", "2i", 0.1025, 0.6043, 0.7607], ["H", "2i", 0.1425, 0.7577, 0.0775], ["H", "2i", 0.2235, 0.3316, 0.9675], ["H", "2i", 0.1774, 0.1273, 0.0894], ["H", "2i", 0.2042, 0.5443, 0.3139], ["H", "2i", 0.3263, 0.8583, 0.3377], ["H", "2i", 0.3243, 0.3772, 0.1903], ["H", "2i", 0.3474, 0.38, 0.5946], ["H", "2i", 0.4604, 0.3411, 0.0152], ["H", "2i", 0.4082, 0.1005, 0.1168], ["H", "2i", 0.4297, 0.6837, 0.5048], ["H", "2i", 0.4515, 0.1587, 0.3235], ["O", "2i", 0.0488, 0.4132, 0.6073], ["O", "2i", 0.1554, 0.8046, 0.4694], ["N", "2i", -0.0046, 0.2901, 0.5435], ["N", "2i", 0.3378, 0.1674, 0.8861], ["N", "2i", 0.4883, 0.8576, 0.2338], ["N", "2i", 0.509, 0.4126, 0.846], ["S", "2i", 0.1946, 0.9133, 0.6692]], "relaxed_in": "r²SCAN+rVV10", "starting_structure": "a measured one from the Crystallography Open Database"}, "ground_state": {"method": "r²SCAN+rVV10", "program": "our DFT code", "energy_above_hull_meV_per_atom": 318, "magnetic_order": "none"}, "notes_on_the_results": {"notes": ["The basins leave out 4% of the cell, where the density is under 0.001 electrons per bohr³.", "The remaining notes are on the crystal's structure and ground state.", "In our tests on crystals of molecules, so narrow a gap in r²SCAN+rVV10 was typically 25 to 40% narrower than HSE06's, which may itself be too narrow."]}, "run_times": {"this_property": ["Our DFT code, r²SCAN+rVV10 single point with Bader charges (78 atoms, 60 k-points): 33 s on 16 vCPUs (AMD EPYC)."]}}